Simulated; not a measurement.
{"formula": "Na2O2·8H2O", "space_group": "C2/c", "property": "electric field gradients and quadrupole couplings", "method": {"name": "r²SCAN+rVV10", "program": "dft", "known_error": "In our tests on 74 crystals, 83 quadrupole couplings of various elements lay typically 10% from the measured ones, and within 25% four times in five, though small ones can be far off."}, "notes": ["The gradients are for atoms at rest. Vzz is the tensor's principal value of largest size. A coupling is the size of eQVzz/h, for the isotope's tabulated quadrupole moment Q (Stone, IAEA, INDC(NDS)-0833, 2021). A site's number counts its element's sites in the structure's order.", "Our tests had no ²H. Where water or a CH₃, NH₃ or NH₄ group turns, a measured coupling is an average, and can be far smaller.", "The remaining notes are on the crystal's structure and ground state.", "The gap in r²SCAN+rVV10 is typically 20 to 30% too narrow, by our tests."], "caution": "Some of these results are doubtful; see the notes after them.", "structure": {"cell": {"a": 14.143, "b": 6.391, "c": 11.007, "beta": 118.22}, "sites": [["Na", "8f", 0.2014, 0.0057, 0.432], ["O", "8f", 0.0192, 0.4772, 0.6983], ["O", "8f", 0.0419, 0.1622, 0.4164], ["O", "8f", 0.1118, 0.1264, 0.7043], ["O", "8f", 0.1449, 0.3035, 0.014], ["O", "8f", 0.2128, 0.3403, 0.3438], ["H", "8f", 0.0215, 0.3075, 0.3754], ["H", "8f", 0.0542, 0.0202, 0.6655], ["H", "8f", 0.0688, 0.174, 0.5157], ["H", "8f", 0.0766, 0.2616, 0.7087], ["H", "8f", 0.081, 0.3689, 0.9347], ["H", "8f", 0.1195, 0.2585, 0.0771], ["H", "8f", 0.1441, 0.4135, 0.2855], ["H", "8f", 0.2375, 0.1308, 0.6923]], "relaxed_in": "r²SCAN+rVV10", "starting_structure": "a calculated one from the Materials Project"}, "values": {"sites": {"Na": {"Vzz_1e21_V_per_m2": 0.54, "asymmetry": 0.49, "Vzz_axis": "at 65° to its shortest bond (to O)", "isotope": "23Na", "quadrupole_coupling_size_MHz": 1.35, "highest_NQR_line_MHz": 0.701}, "O1": {"Vzz_1e21_V_per_m2": 29.1, "asymmetry": 0.03, "isotope": "17O", "quadrupole_coupling_size_MHz": 18.0, "highest_NQR_line_MHz": 5.4}, "O2": {"Vzz_1e21_V_per_m2": -12.0, "asymmetry": 0.93, "isotope": "17O", "quadrupole_coupling_size_MHz": 7.4, "highest_NQR_line_MHz": 1.98}, "O3": {"Vzz_1e21_V_per_m2": -10.8, "asymmetry": 0.91, "isotope": "17O", "quadrupole_coupling_size_MHz": 6.71, "highest_NQR_line_MHz": 1.8}, "O4": {"Vzz_1e21_V_per_m2": -13.5, "asymmetry": 0.94, "isotope": "17O", "quadrupole_coupling_size_MHz": 8.33, "highest_NQR_line_MHz": 2.23}, "O5": {"Vzz_1e21_V_per_m2": -12.7, "asymmetry": 0.91, "isotope": "17O", "quadrupole_coupling_size_MHz": 7.85, "highest_NQR_line_MHz": 2.11}, "H1": {"Vzz_1e21_V_per_m2": 2.26, "asymmetry": 0.15, "isotope": "2H", "quadrupole_coupling_size_MHz": 0.156, "highest_NQR_line_MHz": 0.123}, "H2": {"Vzz_1e21_V_per_m2": 3.04, "asymmetry": 0.09, "isotope": "2H", "quadrupole_coupling_size_MHz": 0.21, "highest_NQR_line_MHz": 0.163}, "H3": {"Vzz_1e21_V_per_m2": 3.67, "asymmetry": 0.09, "isotope": "2H", "quadrupole_coupling_size_MHz": 0.253, "highest_NQR_line_MHz": 0.196}, "H4": {"Vzz_1e21_V_per_m2": 2.35, "asymmetry": 0.11, "isotope": "2H", "quadrupole_coupling_size_MHz": 0.163, "highest_NQR_line_MHz": 0.127}, "H5": {"Vzz_1e21_V_per_m2": 2.54, "asymmetry": 0.18, "isotope": "2H", "quadrupole_coupling_size_MHz": 0.176, "highest_NQR_line_MHz": 0.14}, "H6": {"Vzz_1e21_V_per_m2": 4.31, "asymmetry": 0.09, "isotope": "2H", "quadrupole_coupling_size_MHz": 0.298, "highest_NQR_line_MHz": 0.23}, "H7": {"Vzz_1e21_V_per_m2": 2.95, "asymmetry": 0.14, "isotope": "2H", "quadrupole_coupling_size_MHz": 0.204, "highest_NQR_line_MHz": 0.16}, "H8": {"Vzz_1e21_V_per_m2": 3.67, "asymmetry": 0.1, "isotope": "2H", "quadrupole_coupling_size_MHz": 0.254, "highest_NQR_line_MHz": 0.197}}}, "ground_state": {"method": "r²SCAN+rVV10", "program": "dft", "energy_above_hull_meV_per_atom": 16, "magnetic_order": "none"}, "notes_on_the_results": {"notes": ["Where the asymmetry is near 1, Vzz's sign and axis say little."]}, "run_times": {"this_property": ["r²SCAN+rVV10 single point with electric field gradients (56 atoms, 100 k-points): 15 s on 16 vCPUs (AMD EPYC)."]}}